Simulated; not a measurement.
{"formula": "TlNiAu2O6", "space_group": "C2/c", "property": "Bader charges", "method": {"name": "r²SCAN+U (U = 2.4 eV on Ni), with Bader's analysis of the density", "program": "our DFT code", "known_error": "In our tests on over 100 crystals, our DFT code's and VASP's mean charges of an element differed by 0.01 e in the median, and by about 0.3 e at most, in perchlorates, where our DFT code's match a calculation with all the electrons."}, "notes": ["Sites are numbered by element in the order of the structure's list, and are given only where an element's atoms differ by 0.05 e or more.", "A Bader charge is not an oxidation state: in a salt it's usually smaller, and in an alloy it also counts how the atoms share the space.", "Our own script averages the atoms' charges, and gives any maximum of the density on a bond between two like atoms of a non-metal or metalloid to those atoms.", "The values leave out spin–orbit coupling.", "The remaining notes are on the crystal's structure and ground state.", "In our tests on oxides, the gap in r²SCAN with a U missed measured ones by 0.5 eV on average, and was about as often too wide as too narrow.", "r²SCAN+U can choose the wrong magnetic order, or give one to a crystal that really has none."], "values": {"mean_charges_e": {"Tl": 1.61, "Ni": 1.46, "Au": 1.25, "O": -0.93}, "charges_of_unlike_sites_e": {"O1": -0.94, "O2": -0.95, "O3": -0.9}, "mean_basin_volumes_Å3": {"Tl": 15.8, "Ni": 8.6, "Au": 16.3, "O": 11.1}}, "structure": {"cell": {"a": 11.969, "b": 7.056, "c": 6.048, "beta": 104.98}, "sites": [["Tl", "4e", 0, 0.1352, 0.25], ["Ni", "4e", 0, 0.6074, 0.25], ["Au", "8f", 0.2493, 0.1411, 0.7615], ["O", "8f", 0.0798, 0.1892, 0.6536], ["O", "8f", 0.0826, 0.4133, 0.1282], ["O", "8f", 0.1933, 0.1116, 0.3121]], "relaxed_in": "r²SCAN+U (U = 2.4 eV on Ni)", "starting_structure": "a calculated one from the Alexandria database"}, "ground_state": {"method": "r²SCAN+U", "program": "our DFT code", "energy_above_hull_meV_per_atom": 61, "magnetic_order": "ferromagnetic"}, "run_times": {"this_property": ["Our DFT code, r²SCAN+U single point with Bader charges (20 atoms, 240 k-points, spin-polarised): 58 s on 16 vCPUs (Intel Xeon)."]}}